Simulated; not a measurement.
{"formula": "Na2CdSiS4", "space_group": "I-4", "property": "electric field gradients and quadrupole couplings", "method": {"name": "r²SCAN", "program": "dft", "known_error": "In our tests on 74 crystals, 83 quadrupole couplings of various elements lay typically 10% from the measured ones, and within 25% four times in five, though small ones can be far off."}, "notes": ["The gradients are for atoms at rest. Vzz is the tensor's principal value of largest size. A coupling is the size of eQVzz/h, for the isotope's tabulated quadrupole moment Q (Stone, IAEA, INDC(NDS)-0833, 2021). A site's number counts its element's sites in the structure's order.", "The remaining notes are on the crystal's structure and ground state.", "The gap in r²SCAN is typically 20 to 30% too narrow, by our tests."], "values": {"sites": {"Na1": {"Vzz_1e21_V_per_m2": 0.69, "asymmetry": 0.0, "Vzz_axis": "along c", "isotope": "23Na", "quadrupole_coupling_size_MHz": 1.73, "highest_NQR_line_MHz": 0.864}, "Na2": {"Vzz_1e21_V_per_m2": 1.16, "asymmetry": 0.0, "Vzz_axis": "along c", "isotope": "23Na", "quadrupole_coupling_size_MHz": 2.93, "highest_NQR_line_MHz": 1.46}, "Cd": {"Vzz_1e21_V_per_m2": 3.13, "asymmetry": 0.0}, "Si": {"Vzz_1e21_V_per_m2": 1.01, "asymmetry": 0.0}, "S": {"Vzz_1e21_V_per_m2": 10.9, "asymmetry": 0.56, "isotope": "33S", "quadrupole_coupling_size_MHz": 18.3, "highest_NQR_line_MHz": 9.62}}}, "structure": {"cell": {"a": 6.317, "c": 9.669}, "sites": [["Na", "2a", 0, 0, 0], ["Na", "2c", 0, 0.5, 0.25], ["Cd", "2b", 0, 0, 0.5], ["Si", "2d", 0, 0.5, 0.75], ["S", "8g", 0.192, 0.2867, 0.6339]], "relaxed_in": "r²SCAN", "starting_structure": "a calculated one, made by putting other elements into a structure from the Materials Project or the Crystallography Open Database and relaxing it with the learned potential PET-OMat"}, "ground_state": {"method": "r²SCAN", "program": "dft", "energy_above_hull_meV_per_atom": 20, "magnetic_order": "none"}, "notes_on_the_results": {"notes": ["The remaining notes are on the crystal's structure and ground state.", "The crystal's relaxation began in space group C2 with 8 atoms in the primitive cell, and ended within 0.03 Å of the higher symmetry of space group I-4."]}, "run_times": {"this_property": ["r²SCAN single point with electric field gradients (8 atoms, 192 k-points): 22 s on 4 vCPUs (Intel Xeon)."]}}